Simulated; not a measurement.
{"formula": "KFeTiS3", "space_group": "Cmcm", "property": "orbital make-up of the electronic states", "method": {"name": "r²SCAN, with Löwdin's projections of the states", "program": "our DFT code", "known_error": "In our tests on 61 crystals, our DFT code and VASP agreed within 0.05 eV on a centre and 1 point on a share nine times in ten, but another choice of orbitals often changes a share by 10 to 60% of itself, and typically moves a centre by 0.1 eV, or by 0.3 for an early metal's d and 0.7 for a metal's p."}, "notes": ["Our DFT code projects the states on free atoms' orbitals, made orthogonal by Löwdin's method, and our own script averages over energy, so counts and shares are approximate.", "A shell's centre is the mean energy of the middle 80% of its filled states, over all its element's atoms, and its marks are the means around their 10% and 90% points. Its count includes its share of the bonds, so a formally empty shell has one too.", "Energies are from the valence-band top, and states are counted down to −12 eV, or −17 for K 3p, Ti 3d and S 3p. A shell may have gaps between its marks, so its centre is a mean and needn't be a level. Weight in a distant band can pull a mark far out, and the centre too.", "The shares of the highest filled and the lowest empty state are means over any states that are degenerate with them. Those within 0.3 eV can differ, since a flatter band nearby can outweigh that state.", "The rest of the states lies in shells that aren't named, such as most elements' outer s, or in no orbital, as between the atoms. Most metals' empty p shells aren't projected on, so their neighbours' counts and shares take in part of that weight.", "The remaining notes are on the crystal's structure and ground state.", "r²SCAN's large moments can open a gap in a chalcogenide or pnictide of Fe, Co or Ni that is really a metal, as FeSe is, though a real gap may also be over twice as wide.", "r²SCAN can choose the wrong magnetic order, or give one to a crystal that really has none.", "r²SCAN puts the magnetic metals Cr, Fe and Co too low in energy beside many of their compounds, so this crystal's energy above the hull may be too high."], "structure": {"cell": {"a": 3.615, "b": 14.346, "c": 9.49}, "sites": [["K", "4c", 0, 0.2533, 0.25], ["Fe", "4c", 0, 0.5284, 0.25], ["Ti", "4a", 0, 0, 0], ["S", "4c", 0, 0.9335, 0.25], ["S", "8f", 0, 0.3847, 0.5532]], "relaxed_in": "r²SCAN", "starting_structure": "a calculated one from the Alexandria database"}, "values": {"filled_shells": {"K 3p": {"electrons_per_atom": 6.0, "centre_eV": -14.72, "lower_mark_eV": -15.0, "upper_mark_eV": -14.3}, "Fe 3d": {"electrons_per_atom": 6.5, "centre_eV": -3.56, "lower_mark_eV": -5.5, "upper_mark_eV": -0.9}, "Ti 3d": {"electrons_per_atom": 2.8, "centre_eV": -2.78, "lower_mark_eV": null, "upper_mark_eV": -0.2}, "S 3p": {"electrons_per_atom": 4.8, "centre_eV": -4.0, "lower_mark_eV": -5.8, "upper_mark_eV": -2.0}}, "shares_within_0.3_eV_of_the_valence_band_top_percent": {"Ti 3d": 46, "Fe 3d": 39, "S 3p": 8, "the rest": 6}, "shares_within_0.3_eV_of_the_conduction_band_bottom_percent": {"Ti 3d": 48, "Fe 3d": 36, "S 3p": 10, "the rest": 6}, "shares_of_the_highest_filled_state_percent": {"Ti 3d": 53, "Fe 3d": 36, "S 3p": 6, "the rest": 5}, "shares_of_the_lowest_empty_state_percent": {"Ti 3d": 69, "Fe 3d": 13, "S 3p": 9, "the rest": 9}}, "ground_state": {"method": "r²SCAN", "program": "our DFT code", "energy_above_hull_meV_per_atom": 3, "magnetic_order": "antiferromagnetic"}, "notes_on_the_results": {"notes": ["Part of Ti 3d lies far down, among the s bands, which pull its lower mark down to −7.4 eV, so that isn't given as a value.", "The highest energy at which K 3p holds most of the states is −14.39 eV, with no empty range between that and the next filled states."]}, "run_times": {"this_property": ["Our DFT code, r²SCAN single point with density of states (24 atoms, 48 k-points, 384-point k-mesh for the density of states, spin-polarised): 92 s on 16 vCPUs (AMD EPYC)."]}}